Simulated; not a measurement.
{"formula": "FeNi14Ir", "space_group": "Amm2", "property": "electric field gradients and quadrupole couplings", "method": {"name": "r²SCAN", "program": "our DFT code", "known_error": "These runs use our DFT code's usual PAW data, as the ground state did."}, "notes": ["The gradients are for atoms at rest. Vzz is the tensor's principal value of largest size. A coupling is the size of eQVzz/h, for the isotope's tabulated quadrupole moment Q (Stone, IAEA, INDC(NDS)-0833, 2021). A site's number counts its element's sites in the structure's order.", "Spin–orbit coupling is left out, which can move the gradients at and beside Ir. In our tests it moved some heavy elements' by next to nothing, and Bi's in Bi₂Se₃ by over half.", "The gradients are those of the magnetic state, whose order, uneven filling of the orbitals or slight distortion can give a site a gradient or an asymmetry that the structure's symmetry forbids. Where it makes a site's atoms differ, the largest is given. An NQR line leaves out the hyperfine field of that order, which would split it.", "The remaining notes are on the crystal's structure and ground state.", "r²SCAN puts the magnetic metals Cr, Fe and Co too low in energy beside many of their compounds, so one that has been made can seem unstable, most of all where that element is among its competing phases.", "r²SCAN can give a metal moments that are too large, or that the real one lacks, and can choose the wrong order."], "caution": "Some of these results are doubtful; see the notes after them.", "values": {"sites": {"Fe": {"Vzz_1e21_V_per_m2": -3.38, "asymmetry": 0.02}, "Ni1": {"Vzz_1e21_V_per_m2": -2.11, "asymmetry": 0.08, "isotope": "61Ni", "quadrupole_coupling_size_MHz": 8.28, "highest_NQR_line_MHz": 4.14}, "Ni2": {"Vzz_1e21_V_per_m2": 2.47, "asymmetry": 0.02, "isotope": "61Ni", "quadrupole_coupling_size_MHz": 9.69, "highest_NQR_line_MHz": 4.85}, "Ni3": {"Vzz_1e21_V_per_m2": 2.89, "asymmetry": 0.45, "isotope": "61Ni", "quadrupole_coupling_size_MHz": 11.3, "highest_NQR_line_MHz": 5.85}, "Ni4": {"Vzz_1e21_V_per_m2": -1.79, "asymmetry": 0.88, "isotope": "61Ni", "quadrupole_coupling_size_MHz": 7.02, "highest_NQR_line_MHz": 3.94}, "Ni5": {"Vzz_1e21_V_per_m2": -1.36, "asymmetry": 0.61, "isotope": "61Ni", "quadrupole_coupling_size_MHz": 5.31, "highest_NQR_line_MHz": 2.82}, "Ni6": {"Vzz_1e21_V_per_m2": 0.32, "asymmetry": 0.58, "isotope": "61Ni", "quadrupole_coupling_size_MHz": 1.26, "highest_NQR_line_MHz": 0.666}, "Ni7": {"Vzz_1e21_V_per_m2": -2.27, "asymmetry": 0.39, "isotope": "61Ni", "quadrupole_coupling_size_MHz": 8.89, "highest_NQR_line_MHz": 4.55}, "Ir": {"Vzz_1e21_V_per_m2": 3.83, "asymmetry": 0.82, "Vzz_axis": "along a", "isotope": "191Ir", "quadrupole_coupling_size_MHz": 75.6, "highest_NQR_line_MHz": 41.9}}}, "structure": {"cell": {"a": 8.131, "b": 4.985, "c": 8.637}, "sites": [["Fe", "2a", 0, 0, 0], ["Ni", "2b", 0.5, 0, 0.168], ["Ni", "2b", 0.5, 0, 0.6674], ["Ni", "4c", 0.2516, 0, 0.8356], ["Ni", "4c", 0.2535, 0, 0.3336], ["Ni", "4d", 0, 0.2491, 0.2493], ["Ni", "4e", 0.5, 0.2507, 0.9167], ["Ni", "8f", 0.2541, 0.247, 0.085], ["Ir", "2a", 0, 0, 0.4992]], "relaxed_in": "r²SCAN", "starting_structure": "a calculated one from the Alexandria database"}, "ground_state": {"method": "r²SCAN", "program": "our DFT code", "energy_above_hull_meV_per_atom": 33, "magnetic_order": "ferromagnetic"}, "notes_on_the_results": {"notes": ["At Ir, a coarser mesh of k-points changes the gradient by 6%.", "By Löwdin's projections in our DFT code, Ir's d orbitals hold 8.15 electrons, and dxy + dx²−y² − (dxz + dyz)/2 − dz² is +0.04, with z along the axis of Vzz. These counts move charge from anions to cations, so they compare only between sites with like neighbours, and to about 0.03 electron. A positive imbalance makes Vzz more positive, but uneven p orbitals, which aren't counted, often outweigh it.", "The gradient at Ir is less sure than the known error says.", "The gradient at Ni1, Ni2, Ni3, Ni4, Ni5, Ni6 and Ni7 is less sure than the known error says. In our repeats of gradients over 0.3 × 10²¹ V/m² that passed our other checks, our DFT code's and VASP's sizes differed by over a quarter at 17 of 48 sites of Ni, against 4% of the sites of most other elements.", "At Fe, Ni1, Ni2, Ni3, Ni4, Ni5, Ni6 and Ni7, a coarser mesh of k-points may change the gradient by up to a quarter, or by 0.04 × 10²¹ V/m² where it is small.", "Where the asymmetry is near 1, Vzz's sign and axis say little."]}, "run_times": {"this_property": ["Our DFT code, r²SCAN single point with electric field gradients (16 atoms, 1,080 k-points, spin-polarised): 5.4 min on 16 vCPUs (Intel Xeon).", "Our DFT code, r²SCAN single point with electric field gradients on a coarser k-mesh as a check (16 atoms, 480 k-points, spin-polarised): 3.1 min on 16 vCPUs (Intel Xeon).", "Our DFT code, r²SCAN single point (16 atoms, 1,296 k-points, spin-polarised): 11 min on 16 vCPUs (Intel Xeon).", "Together these used 5.3 vCPU-hours."]}}